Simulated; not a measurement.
{"formula": "NaNO2", "space_group": "Imm2", "property": "band gap", "method": {"name": "HSE06, without phonons or spin–orbit coupling, but for the values that name the coupling", "program": "dft"}, "notes": ["The nitrite ion also absorbs light near 3.5 eV, by an excitation within the ion, which a band gap leaves out (in water at 354 nm: Holliman et al., 2017, Sci. Rep. 7, 11105).", "HSE06's band edges were sought on its k-mesh, at points where the ground state's bands lie at or near their edges, and where its own levels pointed to a narrower gap. So a place that symmetry doesn't fix is usually taken from those bands, and is only rough.", "Coordinates of k are in the reciprocal axes of the conventional cell."], "structure": {"cell": {"a": 3.489, "b": 5.388, "c": 5.515}, "sites": [["Na", "2a", 0, 0, 0], ["N", "2a", 0, 0, 0.464], ["O", "4d", 0, 0.196, 0.5876]], "relaxed_in": "r²SCAN", "starting_structure": "a measured one from the Crystallography Open Database"}, "values": {"band_gap_eV": 4.4, "gap_type": "indirect", "valence_top_at": "zone-boundary point k = (0.5, 0.5, 0)", "conduction_bottom_at": "near k = (0.44, 0, 0)", "least_direct_gap_eV": 4.58, "least_direct_gap_at": "near k = (0.47, 0, 0.03)", "band_gap_with_spin_orbit_eV": 4.4}, "measured": ["The measured optical gap is 3.22 eV, at 77 K, from absorption spectra, taken here to be of the form with space group Imm2 (quoted by Ekuma et al., arXiv:1208.5710, 2012).", "A measured optical gap includes the effect of vibrations, which usually narrow it, by as much as 1 eV in the widest gaps. The exciton's binding lowers it too, and only some calculations include that. It can lie above a calculated one where the gap is indirect or forbidden, or where it is read from a Tauc plot, which depends on the kind of transition that is assumed.", "Measured: optical gap 3.14 eV (293 K).", "Measured: optical gap 3.14 eV (single crystal, 298 K, approximate, optical absorption edge).", "Measured: optical gap 3.14 eV (293.15 K, optical absorption edge)."], "ground_state": {"method": "r²SCAN", "program": "dft", "energy_above_hull_meV_per_atom": 29, "band_gap_eV": 2.86, "magnetic_order": "none"}, "notes_on_the_results": {"notes": ["Spin–orbit coupling doesn't change the gap in r²SCAN on this structure, and so is taken not to change HSE06's."], "on_the_method": {"known_error": "In our tests on crystals other than halides to which it gave 4 to 6 eV, HSE06 missed 14 measured band gaps by 0.4 eV on average, nearly always too narrow, and 28 edges of absorption by as much, either way."}}, "run_times": {"this_property": ["HSE06 single point with band energies (4 atoms, 256 k-points, bands at 3 k-points): 11 s on 16 vCPUs (AMD EPYC).", "r²SCAN+SOC single point with band energies (4 atoms, 180 k-points, with a search for the band edges over many further k-points): 16 s on 4 vCPUs (AMD EPYC).", "Together these used 4.0 vCPU-minutes.", "Of these, the runs added for a study of the band edges with spin–orbit coupling (methods run: r²SCAN+SOC) used 64 vCPU-seconds.", "A calculation may also rest on runs that weren't added for it."]}}